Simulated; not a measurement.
{"formula": "Ca5P3H", "space_group": "P6_3/mcm", "property": "surface energy and band edges", "of": {"face": "(0 0 0 1)", "termination": "half a plane of Ca2H, with Ca3P3 at 1.64 Å beneath it as cut"}, "method": {"name": "r²SCAN on a slab", "program": "dft"}, "notes": ["The cut leaves half of one plane on each side, and a face that ends in a whole plane can have very different values.", "The slab is bare and stoichiometric. A learned potential (PET-OMat) chose its cut and starting positions, from which r²SCAN relaxed it."], "caution": "Some of these results are doubtful; see the notes after them.", "values": {"surface_energy_J_per_m2": null, "ionisation_energy_eV": null, "electron_affinity_eV": null}, "structure": {"cell": {"a": 8.245, "c": 6.555}, "sites": [["Ca", "4d", "1/3", "2/3", 0], ["Ca", "6g", 0.2492, 0, 0.25], ["P", "6g", 0.6094, 0, 0.25], ["H", "2b", 0, 0, 0]], "relaxed_in": "r²SCAN", "starting_structure": "a calculated one from the Materials Project", "slab": {"atoms": 72, "thickness_A": 13.1, "surface_cell": {"a": 8.24, "b": 14.28, "gamma": 90.0}}}, "ground_state": {"method": "r²SCAN", "program": "dft", "energy_above_hull_meV_per_atom": 0, "magnetic_order": "none"}, "notes_on_the_results": {"notes": ["More than 3.5 Å below the face, neighbouring atoms move 0.5 Å against each other as the slab relaxes, so it may no longer be a piece of this crystal. So its figures are unreliable, and none is given as a value.", "The cut breaks 10.2 Ca–P (3.03 Å) and 5.1 Ca–H (2.63 Å) bonds per nm², besides 10.2 Ca–P (3.48 Å) contacts, for the two new faces together.", "The remaining notes are on the crystal's structure and ground state.", "At its size, the gap in r²SCAN is typically 20 to 40% too narrow, by our tests, and can be under half the real one."], "on_the_method": {"known_error": "None applies, since it gives no value."}}, "run_times": {"this_property": ["The learned potential PET-OMat, first guess at the structure, which DFT may not use (18 atoms): 8 s on 4 vCPUs (AMD EPYC).", "The learned potential PET-OMat, screening and relaxations of candidate slabs, 3 runs (at most 128 atoms): from 84 s (1 face) to 5.9 min (13 faces) on 16 vCPUs, summing to 9.7 min.", "r²SCAN relaxation in a fixed cell, 6 runs (cell with vacuum): from 41 s (36 atoms, 12 k-points, 4 steps) to 6.4 min (108 atoms, 6 k-points, 11 steps) on 16 vCPUs, summing to 16 min.", "r²SCAN single point, 13 runs: from 13 s (36 atoms, 48 k-points) to 8.3 min (90 atoms, 42 k-points, cell with vacuum) on 16 vCPUs, summing to 27 min.", "r²SCAN single point, 3 runs: from 36 s (36 atoms, 6 k-points, cell with vacuum) to 43 s (18 atoms, 84 k-points) on 4 vCPUs (Intel Xeon), summing to 2.0 min.", "r²SCAN single point with band energies, 2 runs (cell with vacuum): 67 s (54 atoms, 20 k-points, bands at 20 k-points) and 4.7 min (180 atoms, 6 k-points, bands at 14 k-points) on 16 vCPUs (AMD EPYC).", "r²SCAN single point with band energies, 2 runs (18 atoms, bands at 1 k-point): 22 s (4×4×4 k-mesh) and 22 s (80 k-points) on 4 vCPUs (Intel Xeon).", "HSE06 single point with band energies (18 atoms, 4×4×4 k-mesh, bands at 1 k-point): 38 s on 16 vCPUs (Intel Xeon).", "HSE06 single point, 2 runs (cell with vacuum): 56 s (36 atoms, 6 k-points) and 14 min (108 atoms, 4 k-points) on 16 vCPUs (Intel Xeon).", "Together these used 20 vCPU-hours.", "These runs were for 5 cuts of its faces together."]}}